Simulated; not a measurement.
{"formula": "CaNi2Ge", "space_group": "Pmmn", "property": "plasma frequency and Fermi velocity", "method": {"name": "r²SCAN", "program": "The DFT code and BoltzTraP2 26.3.1", "known_error": "In our tests on 28 metals, its plasma frequencies missed the measured ones by 13% in the median and were mostly too high, most of all in the magnets Fe and FeSn, at 1.7 and 2.6 times the measured."}, "notes": ["BoltzTraP2 interpolated the bands from 1620 irreducible k-points. The sums over the Fermi surface are at 300 K, without spin–orbit coupling. The plasma frequency is Drude's, unscreened. All electrons are taken to have one mean free path λ, which isn't calculated. Correlations that make electrons heavier are left out."], "caution": "The crystal's structure or ground state is in some doubt; see the notes after the results.", "structure": {"origin_choice": 2, "cell": {"a": 4.051, "b": 6.479, "c": 5.321}, "sites": [["Ca", "2a", 0.25, 0.25, 0.1258], ["Ni", "4e", 0.25, 0.0615, 0.6097], ["Ge", "2b", 0.25, 0.75, 0.3756]], "relaxed_in": "r²SCAN", "starting_structure": "a calculated one from the Alexandria database"}, "values": {"plasma_frequency_eV": 4.12, "rms_fermi_velocity_1e5_m_per_s": 5.14, "resistivity_times_mean_free_path_1e-16_ohm_m2": 16.6, "lowest_plasma_frequency_eV": 1.37, "highest_plasma_frequency_eV": 5.09, "resistivity_times_mean_free_path_along_best_axis_1e-16_ohm_m2": 10.7, "resistivity_times_mean_free_path_along_worst_axis_1e-16_ohm_m2": 100}, "ground_state": {"method": "r²SCAN", "program": "dft", "energy_above_hull_meV_per_atom": 8, "magnetic_order": "none"}, "notes_on_the_results": {"notes": ["The plasma frequency is 5.09 eV along b, 4.82 along a and 1.37 along c, with a root mean square of 4.12. On their own k-mesh, these sums have 0.43 states per eV and atom at the Fermi level.", "The resistivity times λ is 10.7 × 10⁻¹⁶ Ω m² along b, 12.9 along a and 100 along c, with a harmonic mean of 16.6.", "The remaining notes are on the crystal's structure and ground state.", "Another structure of this formula, one built by analogy with a form of CaNi₂Si, in space group P6_3/mmc, lies 7 meV per atom below the crystal."]}, "run_times": {"this_property": ["r²SCAN single point with band energies (8 atoms, 320 k-points, bands at 96 k-points): 16 s on 4 vCPUs (AMD EPYC).", "r²SCAN single point with band energies, 7 runs (8 atoms, 320 k-points): from 11 s (bands at 260 k-points) to 18 s (bands at 810 k-points) on 16 vCPUs (AMD EPYC), summing to 1.7 min.", "BoltzTraP2, band interpolation and Boltzmann transport, 4 runs (8 atoms): from 5 s (4 bands, 96 irreducible k-points) to 19 s (5 bands, 1,620 irreducible k-points) on 4 vCPUs (AMD EPYC), summing to 37 s.", "Together these used 31 vCPU-minutes."]}}